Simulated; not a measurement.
{"property": "core-level binding energies and their shifts (XPS)", "surface": "bare Co(0001)", "species": "GeCl4 (germanium tetrachloride), after a reaction on the surface. It is split into Ge (bonded to the surface's Co) and 4 × Cl (bonded to the surface's Co). Within the adsorbate 4 Ge–Cl bonds opened.", "structure_from": "r²SCAN+rVV10 in our DFT code relaxed it, after a search with a learned potential. That search was for the whole adsorbate and met this product on the way, so other products may lie lower, and the barrier to it wasn't calculated. In that functional it lies at -5.18 eV from the clean slab and the free adsorbate.", "series": ["Core levels of the products of the adsorption of the compounds MCl4 on bare Co(0001), changing the central atom M", "Core levels of the products of the adsorption of GeCl4 on the close-packed faces of bare metals, changing the metal", "Core levels of the products of the adsorption of GeCl4 on the metals, nitrides and oxides that meet in selective deposition, changing the surface"], "slab": "The slab was cut from the bulk crystal, with 4 atomic layers. The lowest 2 are held at the bulk's places. Here its cell has 64 Co, Ge and 4 Cl in all, on 0.84 nm², which makes 1.19 of the added species per nm².", "definition": "A binding energy is the energy that takes one electron out of that atom's core shell, with the other electrons relaxed and the nuclei held, as in the main line of an X-ray photoelectron spectrum (XPS). It counts from the Fermi level. For a shift from a gas, the clean face's work function is added. A shift is this line less the other, so that a positive one is a higher binding energy. Its initial-state part is the change in the depth of the shell's Kohn–Sham level without a hole, and its final-state part is the rest, which is negative where the hole is better screened. Satellites, multiplets and vibrations are left out.", "method": "Plane-wave PAW DFT in VASP 6.6.1, in r²SCAN, RPBE and PBEsol, all on that one structure, with a cutoff of 450 eV, real-space projectors, Gaussian smearing of 0.15 eV, a shifted 3×3 mesh, and the Coulomb kernel cut off across the vacuum. The PAW files are Co, Ge_d and Cl_GW. Each energy is the difference of two self-consistent total energies, with and without the hole (ΔSCF). The hole is spherical and has no spin, and the rest of the core is frozen. The runs are spin-polarised, with a free moment. The electron goes to the Fermi level. Our own classical correction, for a charge and its mirror image with the calculated dipole, takes out the repulsion of the hole's periodic images. Ge's 3d shell is in the valence, so a hole in its 3p shell stands in for one in 3d. Charges are Bader's, from critic2, and count the hole's own. They're only a rough guide to a shift, since a hole makes its atom's basin swell, and the border between two atoms of one element moves easily. So a species' gain of Bader electrons overstates what the hole draws from the slab, most of all where its atom is bonded to the surface. A bond here is a distance within about 0.4 Å of the sum of two covalent radii.", "scale": "The calculation gives only differences, so each functional is made to match one measured line of each element, which no shift depends on: Ge 3d5/2 at 36.85 eV in GeH4 gas (our estimate from the unresolved doublet's 36.9 eV in Perry and Jolly, 1973, on a later calibration); Cl 2p3/2 at 207.39 eV in HCl gas (as given by Beach, 1985); Co 2p3/2 at 778.06 eV from the Fermi level in CoTe₂ (as given by Shelke et al., 2025).", "known_errors": "Our lab check was on faces of metals, clean and with atoms or small molecules. r²SCAN missed 19 measured shifts of the substrate's own top atoms by 0.07 eV on average, or 20% of their mean size (RPBE by 0.06 eV and PBEsol by 0.06 eV), and by 0.1 at most, and had the right sign in 15 of the 15 of 0.2 eV or more. It missed 34 binding energies by 0.20 eV on average, or 0.05% (RPBE by 0.26 eV and PBEsol by 0.27 eV), and by 0.7 at most. In a change of those from one species or surface to another it missed by 0.29 eV, or 23% of the changes' mean size. That met our own marks. It had no case like this one, with such a species on this sort of substrate, so these values' errors may be larger. The scale of Co is set in a metallic crystal, and carries over to other materials less well. On such scales r²SCAN's binding energies of gases were off from measurements by -0.1 to +0.1 eV for Sn, -1.2 to -0.3 eV for Ti, -1.1 to -0.3 eV for Cr, +0.3 to +0.4 eV for Fe and +0.2 to +0.9 eV for Co (at most 0.3%), and no other element was tested. A distance between such a line and another element's has that error too, and shifts between like compounds should be surer. On the molecules by which we chose the PAW files, r²SCAN's shifts differed on average from those of all-electron PySCF, whose whole core relaxes, by 0.04 eV for Ge (1%; 5 molecules; 0.10 eV in the final-state part alone), 0.09 eV for Cl (3%; 7 molecules; 0.03 eV in the final-state part alone) and 0.04 eV for Co (5%; 2 molecules; 0.17 eV in the final-state part alone). In tests on Al, Cu or Ru, a line moved by 0.02 eV on average and 0.07 at most with the holes twice as far apart, at the same coverage (6 holes, in PBEsol); by 0.01 eV on average and 0.02 at most with a finer k-mesh (6 holes, in PBEsol); by 0.04 eV on average and 0.14 at most with a cutoff of 600 eV and exact projectors (6 holes, in r²SCAN). At the top of a tall species the holes' distance moved one by 0.11 eV. No thicker slab of a metal was tested. No shift of a surface species from a free molecule was checked against measurements, and such a one also has the error of the face's vacuum level. The lines are for this coverage, and include the field of the species in the other cells. In three PBEsol tests outside metals, a quarter of the coverage moved a line by 0.14 to 0.37 eV, or 14 to 27% of the species' change to the vacuum level. A line also depends on its structure: bonds 0.02 Å shorter moved one molecule's Hf 4f by 0.22 eV.", "substrate": {"about": "Its own lines are of a hole in a supercell of 36 atoms of the bulk crystal, at the slab's calculated lattice. The scales' crystals have lattices of their own, so even a pure metal's line can differ a little from the one that sets its scale.", "binding_energy_eV": {"Co 2p3/2": {"r²SCAN": 778.42, "RPBE": 778.29, "PBEsol": 778.35}}, "clean_face's_work_function_eV": {"r²SCAN": 5.01, "RPBE": 4.78, "PBEsol": 5.1}, "work_function_with_the_species_in_r²SCAN_eV": 5.02}, "lines": [{"line": "Ge 3d5/2", "atom": "Ge1", "which_is": "Ge, bonded to 4 Co of the surface", "atoms_like_it_with_itself": 1, "bond_lengths_ang": {"surface Co": [2.3, 2.35, 2.66, 2.84]}, "height_over_the_clean_face's_outermost_heavy_atom_ang": 1.9, "binding_energy_eV": {"r²SCAN": 28.43, "RPBE": 28.65, "PBEsol": 28.67}, "shifts": [{"from": "free GeCl4's Ge bonded to 4 Cl", "eV": {"r²SCAN": -5.97, "RPBE": -5.79, "PBEsol": -5.48}, "initial-state_part_in_r²SCAN_eV": -2.49, "final-state_part_in_r²SCAN_eV": -3.48}], "in_r²SCAN": {"bader_charge_without_and_with_the_hole_e": [0.25, -0.06], "species'_gain_of_bader_electrons_with_the_hole": 1.29, "moment_without_and_with_the_hole_muB": [-0.23, -0.08], "correction_for_the_hole's_images_already_included_eV": 0.0}}, {"line": "Cl 2p3/2", "atom": "Cl2", "which_is": "Cl, bonded to 3 Co of the surface", "atoms_like_it_with_itself": 4, "bond_lengths_ang": {"surface Co": [2.31, 2.33, 2.37]}, "height_over_the_clean_face's_outermost_heavy_atom_ang": 1.9, "binding_energy_eV": {"r²SCAN": 198.63, "RPBE": 198.64, "PBEsol": 198.66}, "shifts": [{"from": "free GeCl4's Cl bonded to Ge", "eV": {"r²SCAN": -2.88, "RPBE": -2.99, "PBEsol": -2.74}, "initial-state_part_in_r²SCAN_eV": 0.11, "final-state_part_in_r²SCAN_eV": -2.99}], "in_r²SCAN": {"bader_charge_without_and_with_the_hole_e": [-0.54, -0.04], "species'_gain_of_bader_electrons_with_the_hole": 0.61, "range_of_the_like_atoms'_initial-state_shifts_from_this_one_eV": [-0.05, 0.01], "correction_for_the_hole's_images_already_included_eV": -0.01}}, {"line": "Co 2p3/2", "atom": "Co3", "which_is": "surface Co bonded to 9 Co, and to Cl and Ge of the species", "atoms_like_it_with_itself": 2, "bond_lengths_ang": {"Co": "2.42 to 2.52", "species Cl": [2.4], "species Ge": [2.66]}, "height_over_the_clean_face's_outermost_heavy_atom_ang": 0.1, "doubt": "The atom has a moment, so its measured line is split by the hole's spin, and this is only about the mean of those parts.", "binding_energy_eV": {"r²SCAN": 778.27, "RPBE": 778.1, "PBEsol": 778.15}, "shifts": [{"from": "the substrate's own line", "eV": {"r²SCAN": -0.15, "RPBE": -0.19, "PBEsol": -0.2}, "initial-state_part_in_r²SCAN_eV": -0.16, "final-state_part_in_r²SCAN_eV": 0.01}], "in_r²SCAN": {"bader_charge_without_and_with_the_hole_e": [0.12, 0.01], "moment_without_and_with_the_hole_muB": [1.81, 0.47], "range_of_the_like_atoms'_initial-state_shifts_from_this_one_eV": [0.0, 0.06], "correction_for_the_hole's_images_already_included_eV": 0.0}}, {"line": "Co 2p3/2", "atom": "Co4", "which_is": "surface Co bonded to 9 Co, and to Ge of the species", "atoms_like_it_with_itself": 2, "bond_lengths_ang": {"Co": "2.37 to 2.54", "species Ge": [2.35]}, "height_over_the_clean_face's_outermost_heavy_atom_ang": 0.0, "doubt": "The atom has a moment, so its measured line is split by the hole's spin, and this is only about the mean of those parts.", "binding_energy_eV": {"r²SCAN": 778.36, "RPBE": 778.18, "PBEsol": 778.22}, "shifts": [{"from": "the substrate's own line", "eV": {"r²SCAN": -0.06, "RPBE": -0.11, "PBEsol": -0.13}, "initial-state_part_in_r²SCAN_eV": -0.09, "final-state_part_in_r²SCAN_eV": 0.03}], "in_r²SCAN": {"bader_charge_without_and_with_the_hole_e": [-0.08, -0.17], "moment_without_and_with_the_hole_muB": [1.67, 0.36], "correction_for_the_hole's_images_already_included_eV": 0.0}}, {"line": "Co 2p3/2", "atom": "Co5", "which_is": "surface Co bonded to 9 Co, and to Cl of the species", "atoms_like_it_with_itself": 10, "bond_lengths_ang": {"Co": "2.39 to 2.49", "species Cl": [2.34]}, "height_over_the_clean_face's_outermost_heavy_atom_ang": 0.1, "doubt": "The atom has a moment, so its measured line is split by the hole's spin, and this is only about the mean of those parts.", "binding_energy_eV": {"r²SCAN": 778.29, "RPBE": 778.13, "PBEsol": 778.18}, "shifts": [{"from": "the substrate's own line", "eV": {"r²SCAN": -0.13, "RPBE": -0.17, "PBEsol": -0.17}, "initial-state_part_in_r²SCAN_eV": -0.13, "final-state_part_in_r²SCAN_eV": 0.0}], "in_r²SCAN": {"bader_charge_without_and_with_the_hole_e": [0.14, 0.02], "moment_without_and_with_the_hole_muB": [1.86, 0.52], "range_of_the_like_atoms'_initial-state_shifts_from_this_one_eV": [-0.07, 0.05], "correction_for_the_hole's_images_already_included_eV": 0.0}}], "agreement_of_the_functionals": {"shifts_whose_sign_they_agree_on": 4, "shifts_whose_sign_they_disagree_on": 0, "other_shifts_within_0.1_eV_of_zero_in_one_or_more": 1, "their_mean_span": "0.18 eV, or 10% of the shifts' mean size"}, "clean_face's_top_atoms'_binding_energies_in_r²SCAN_eV": ["Co bonded to 9 Co, 0.0 Å deep: 778.28", "Co bonded to 12 Co, 1.9 Å deep: 778.47"], "structure": {"about": "In Å, with z along the outward normal. The atoms with lines are numbered, and the rest of the species and the slab's nearest atoms follow.", "cell_ang": [[9.853, 0.0, 0.0], [-4.927, 8.533, 0.0], [0.0, 0.0, 18.0]], "atoms": ["Ge1 0.00 0.00 0.00", "Cl2 6.80 -2.69 -0.04", "Co3 -1.75 0.93 -1.78", "Co4 -0.58 -1.19 -1.94", "Co5 3.14 0.97 -1.84", "Cl 4.40 0.23 -0.01", "Cl 1.98 -2.70 0.00", "Cl -1.91 2.49 0.03", "Co -3.03 3.06 -1.90", "Co 0.75 0.98 -1.94", "Co 3.18 -3.30 -1.89", "Co 5.57 -3.34 -1.88", "Co 5.59 0.94 -1.88", "Co 8.10 -3.35 -1.86", "Co 4.37 -1.17 -1.89", "Co 0.65 -3.33 -1.85", "Co -1.80 -0.45 -3.83", "Co -0.55 -2.62 -3.83", "Co 1.86 -1.17 -1.80", "Co 6.87 -1.17 -1.86", "Co -0.55 3.07 -1.84", "Co 0.68 -0.48 -3.84", "Co 3.13 -0.47 -3.79", "Co 1.90 3.06 -1.95", "Co 4.38 1.66 -3.83", "Co -0.57 1.66 -3.82", "Co 1.93 1.67 -3.88", "Co 4.38 3.11 -1.96", "Co -3.02 1.66 -3.80", "Co 6.83 -2.60 -3.82", "Co 1.91 -2.60 -3.81", "Co 5.60 -0.48 -3.81"]}, "run_times": ["the ground state of a slab in VASP, in PBEsol and then RPBE and then r²SCAN (69 atoms): 4,347 s on 16 vCPUs (Intel Xeon).", "a core hole of a slab in VASP, in PBEsol and then RPBE and then r²SCAN, 5 runs (69 atoms): 3,497 to 6,508 s each on 16 vCPUs (AMD EPYC, Intel Xeon)."]}